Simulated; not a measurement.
{"formula": "LaGaO3", "space_group": "Pnma", "property": "point defect", "of": {"defect": "N on O's site", "site": ["O", "8d", 0.2262, 0.5371, 0.7267]}, "method": {"name": "r²SCAN supercell at one k-point, searched from several starting structures in PBEsol, relaxed in VASP, given its energies by single points in our DFT code, corrected for its size, and set against HSE06's band edges", "program": "VASP 6.6.1 for the supercells' structures, with our DFT code for their energies, our DFT code for the band edges and the permittivity, and pydefect 0.10.1 for the correction", "known_error": "Twenty-four acceptors' levels were 0.26 eV from measured ones on average, and mostly too deep; formation energies were 0.5 eV off for Schottky and Frenkel pairs, nearly all in halides, and a like calculation of neutral oxygen vacancies was 0.8 eV off. All those tests but the oxygen vacancies' had VASP's energies for the supercells, and not our DFT code's. The cells weren't relaxed again in our DFT code, which would usually change the energies only slightly. A capture's relaxation and emission peak are more sensitive to that."}, "notes": ["No charge more positive than +3 was calculated, though it may reach one, so a level may be missing, and the formation energy too high. Only the nearest neighbours are listed, so longer bonds may be left out. HSE06 often makes so wide a gap too narrow, by a few tenths of an eV or, in the widest, by over 2 eV, so levels may lie further from one edge or both than is given, and one just inside the true gap may be missed. The edges' error also passes into the formation energies of charged states, and of those with a shallow or localised carrier.", "The remaining notes are on the crystal's structure and ground state.", "The gap in r²SCAN is typically 20 to 30% too narrow, by our tests."], "caution": "Some of these results are doubtful; see the notes after them.", "values": {"host_band_gap_eV": 5.42, "stable_charges": null, "transition_levels": [{"charges": "+3/+1", "above_valence_band_eV": null, "below_conduction_band_eV": null}, {"charges": "+1/0", "above_valence_band_eV": null, "below_conduction_band_eV": null}, {"charges": "0/-1", "above_valence_band_eV": 2.06, "below_conduction_band_eV": 3.36}], "formation_energy_with_fermi_level_at_valence_band_top_eV": {"+3": null, "+2": -0.07, "+1": null, "0": 2.85, "-1": 4.91}, "formation_energy_with_fermi_level_in_mid_gap_eV": 2.2, "growth_for_these_energies": {"favours_the_defect": "most", "chemical_potentials_from_elements_at_0_K_eV": {"N": -1.03, "O": -3.49}, "in_equilibrium_with": ["N₂ gas at 1000 K and 1 bar", "solid La₄Ga₂O₉ from the Materials Project", "solid GaN from the Materials Project"]}, "unpaired_electrons": {"+3": null, "+1": 0, "0": 1, "-1": 0}, "capture_of_a_carrier": {"charge_before": 0, "captures": "electron", "zero_phonon_line_eV": 3.36, "relaxation_energy_eV": 0.93, "mean_phonon_energy_meV": 53, "huang_rhys_factor": null, "classical_barrier_to_nonradiative_capture_eV": null, "emission_peak_if_radiative_eV": 2.43, "emission_width_at_300_K_eV": 0.6}}, "structure": {"cell": {"a": 5.501, "b": 7.782, "c": 5.523}, "sites": [["La", "4c", 0.0203, 0.25, 0.4947], ["Ga", "4a", 0, 0, 0], ["O", "4c", -0.0086, 0.25, 0.9307], ["O", "8d", 0.2262, 0.5371, 0.7267]], "relaxed_in": "r²SCAN", "starting_structure": "a measured one from the Crystallography Open Database"}, "ground_state": {"method": "r²SCAN", "program": "our DFT code", "energy_above_hull_meV_per_atom": 0, "magnetic_order": "none"}, "notes_on_the_results": {"notes": ["Charges from +3 to −1 were calculated, in a supercell of 80 atoms whose images lie 11.0 Å apart. There, at one mean-value k-point, away from Γ, VASP relaxed 18 defect structures with PBEsol, and then, with r²SCAN, the best at each charge that the defect held. A relaxation stops, often at its first step in the second functional, once it is predicted to gain under 4 meV more in the first or 8 meV in the second, and that gain is counted. One that runs out of steps may have up to 50 meV left. The size correction (after Kumagai and Oba) uses a static permittivity of 25 to 31 by axis. Of two sites it is on the one that is lowest at a charge of −1, by 0.00 eV in PBEsol. Its other charges were started only there, and on another site its levels may differ.", "Aligned by the mean electrostatic potential, HSE06's valence-band top lies 0.76 eV below r²SCAN's, and its conduction-band bottom 0.27 eV above r²SCAN's, whose gap is 4.38 eV with the supercell's settings. Unless it is said below, a deep level stays put while those edges move, so its depth changes by that edge's shift.", "The formation energies and levels are from single points in our DFT code with r²SCAN, at the same k-point, on the structures that VASP relaxed: the perfect cell's and the defect's at charges of +3, +2, +1, 0 and −1. The elements' energies are our DFT code's too, as the chemical potentials are. The structures, the spins, the orbitals that decide which states count and the relaxation that follows a capture are VASP's. So are r²SCAN's own gap and band edges above.", "At a charge of −1, it has 2 Ga at 1.93 Å and 3 La at 2.41 to 2.74 Å, where O had 2 Ga at 1.98 Å and 3 La at 2.47 to 2.81 Å. At a charge of 0, with one unpaired electron and 68% of the atoms' spin on one N, it has 2 Ga at 1.99 Å and 3 La at 2.53 to 2.79 Å, where O had 2 Ga at 1.98 Å and 3 La at 2.47 to 2.81 Å. At a charge of +3, it has 2 O at 1.46 to 1.49 Å, 1 Ga at 1.88 Å and 1 La at 2.52 Å, where O had 2 Ga at 1.98 Å and 3 La at 2.47 to 2.81 Å (of which 2 La are now 2.81 to 4.03 Å away and 1 Ga is now 3.45 Å away), and lies 1.5 Å off the site.", "At a charge of +1 it or the atoms near it can rearrange, but the best such structure that was found misses being stable by 0.26 eV where it comes nearest: it has 1 O at 1.59 Å, 2 Ga at 2.00 to 2.05 Å and 2 La at 2.58 to 2.66 Å, where O had 2 Ga at 1.98 Å and 3 La at 2.47 to 2.81 Å (of which 1 La is now 3.08 Å away), and lies 0.3 Å off the site, and one O atom has moved 0.9 Å towards the defect's site.", "At a charge of 0 the defect can capture an electron from the conduction-band bottom, which frees 3.36 eV. The atoms then move, by 2.3 amu^½ Å in mass-weighted distance, and give 0.93 eV to phonons, so the emission peaks at 2.43 eV. Of that relaxation, 0.36 eV is the correction for the cell's size, mostly for the ions' polarisation beyond it. The motion and its forces are only those within the cell. By the forces that set off that motion, the phonons' mean energy is 53 meV. That makes the band 0.52 eV wide at half its height in the cold, and 0.60 eV at 300 K. The classical barrier to capture and the Huang–Rhys factor are too sensitive to the small forces that were left on the initial structure to be given. Any error in HSE06's gap passes into these energies. Stiff modes rule the phonons' mean energy, so a Huang–Rhys factor made from it would be a lower bound. In our tests in GaN, this method's emission peaks were 0.15 to 0.9 eV too low.", "The closed shell at a charge of +1 came out unstable beside a stable open one, from whose structure it wasn't started. So a lower form or spin of it may have been missed, and its energy and levels aren't settled.", "These numbers aren't settled, and are only for information. With the Fermi level at the valence-band top, the formation energy came out at 1.61 eV at a charge of +1.", "N₂ and O₂ are taken as no richer than at 1000 K and 1 bar, and all else is at 0 K. With the Fermi level near enough to the valence-band top, or less than 0.51 eV below the conduction-band bottom, its energy is below zero, so it would form until it had pushed the Fermi level back.", "With two or more holes, this defect may have a lower structure than the search found, since the atoms around it can then bond or move in more ways than were tried. So the values that this is likeliest to change aren't given, and the others are for the structures that were found."]}, "run_times": {"this_property": ["Our DFT code, r²SCAN single point, 7 runs: from 8 s (20 atoms, 36 k-points) to 60 s (80 atoms, 1 k-point, spin-polarised) on 4 vCPUs, summing to 3.9 min.", "Our DFT code, HSE06 single point with band energies (20 atoms, 24 k-points, bands at 4 k-points): 86 s on 16 vCPUs (AMD EPYC).", "Our DFT code, r²SCAN single point with band energies (20 atoms, 72 k-points, bands at 4 k-points): 15 s on 4 vCPUs (AMD EPYC).", "Our DFT code, r²SCAN DFPT Γ-point phonons, permittivity and Born charges with their ground state (20 atoms, 36 k-points, further k-points of its own for the field's response): 46 s on 16 vCPUs (AMD EPYC).", "pydefect, finite-size charge corrections, 21 runs: 2 to 3 s each on 4 vCPUs, summing to 44 s.", "Its runs, timed or not, include those on the perfect crystal, and any on an element, but not those behind its hull of competing phases."]}}